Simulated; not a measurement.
{"formula": "ScNbCo2Sb2", "space_group": "Pmn2_1", "property": "spin–orbit splittings at the band edges", "method": {"name": "r²SCAN with spin–orbit coupling", "program": "dft", "known_error": "In our tests on 11 semiconductors with no atom heavier than tellurium, r²SCAN's split-off energies were typically 5% under the measured ones (in Carrier and Wei, arXiv:cond-mat/0403409), while its gaps are usually too narrow, and its spin splittings have had only one test against measurement (Sakano et al., arXiv:1205.3005)."}, "notes": ["The bands, and so the gap, were made self-consistent with spin–orbit coupling, with no atom moved.", "Coordinates of k are in the reciprocal axes of the conventional cell.", "The remaining notes are on the crystal's structure and ground state.", "r²SCAN puts the magnetic metals Cr, Fe and Co too low in energy beside many of their compounds, so one that has been made can seem unstable, most of all where that element is among its competing phases."], "caution": "The crystal's structure or ground state is in some doubt; see the notes after the results.", "values": {"r²SCAN_gap_without_the_coupling_eV": 0.94, "r²SCAN_gap_with_the_coupling_eV": 0.93, "valence_top_at": "zone-boundary point k = (0, 0.5, 0)", "conduction_bottom_at": "zone-boundary point k = (0.5, 0, 0)", "valence_spin_splitting_meV": 0, "valence_spin_splitting_coefficient_α_eV_Å": 0.11, "conduction_spin_splitting_meV": 0, "conduction_spin_splitting_coefficient_α_eV_Å": 0.09}, "structure": {"cell": {"a": 4.23, "b": 8.453, "c": 5.98}, "sites": [["Sc", "2a", 0, 0.1239, 0], ["Nb", "2a", 0, 0.6253, 0.0172], ["Co", "2a", 0, 0.3851, 0.2729], ["Co", "2a", 0, 0.86, 0.2432], ["Sb", "2a", 0, 0.123, 0.4998], ["Sb", "2a", 0, 0.6274, 0.5187]], "relaxed_in": "r²SCAN", "starting_structure": "a calculated one from the Open Quantum Materials Database"}, "ground_state": {"method": "r²SCAN", "program": "dft", "energy_above_hull_meV_per_atom": 10, "magnetic_order": "none"}, "notes_on_the_results": {"notes": ["Without the coupling, neither edge is a threefold level that lies clear of the other bands, so no split-off energy is given.", "Spins at the valence edge: the band's two branches lie within 1 meV of each other. Near the zone-boundary point k = (0, 0.5, 0) they part by 2αk, with a linear coefficient α of 0.11 eV Å along [1 0 0] and next to nothing across it. The spins keep mostly to one axis, along [0 1 0]. Their component along it makes up 99% of their squared length, with each direction of k weighted by its splitting squared. Rashba's pattern makes up 43% of the spins' squared length, with the same weights.", "Spins at the conduction edge: the band's two branches lie within 1 meV of each other. Near the zone-boundary point k = (0.5, 0, 0) they part by 2αk, with a linear coefficient α of 0.09 eV Å across [0 1 0] and next to nothing along it. The spins keep mostly to one axis, along [0 1 0]. Their component along it makes up 100% of their squared length, with each direction of k weighted by its splitting squared. But the spin–orbit field that splits the branches keeps less to one axis than the spins do, since they follow it more fully along some axes than along others. The field's share, which is the largest α² over the sum of α² along α's three principal axes, is 53%, and counts as the overall share. Rashba's pattern makes up 50% of the spins' squared length, with the same weights.", "The remaining notes are on the crystal's structure and ground state.", "The crystal lies 10 meV per atom above another structure of this formula, one from our own calculations in space group I-42d.", "Without spin–orbit coupling, a narrow gap in r²SCAN of a compound of Sb, Te, Hg or Tl can be too wide as well as too narrow."]}, "run_times": {"this_property": ["r²SCAN+SOC single point with band energies (12 atoms, 80 k-points, with a search for the band edges over many further k-points): 82 s on 16 vCPUs (Intel Xeon)."]}}